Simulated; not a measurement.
{"material": "Al0.67Sc0.33N with Mg on 8.33% of the cation sites and O on 8.33% of the anion sites, stress-free", "series": ["Wurtzites with 4 Mg on cation sites and 4 O on anion sites, in a cell of 48 formula units, stress-free: the host changes", "Al0.67Sc0.33N with n Mg on cation sites and n O on anion sites, in a cell of 48 formula units, stress-free: the number n changes", "Al0.67Sc0.33N with 4 X on cation sites and 4 O on anion sites, in a cell of 48 formula units, stress-free: the element X changes"], "method": "Plane-wave PAW DFT in our DFT code, with static nuclei, in a neutral periodic cell of 48 formula units, Al28Sc16Mg4N44O4. Structures were searched with the learned potential PET-MAD, which also proposed the steps, and relaxed on r²SCAN+rVV10's forces at the k-point (¼, ¼, ¼). Values in r²SCAN, PBEsol and LDA are each relaxed again in that functional, on its own lattice, and HSE06's are single points on the r²SCAN+rVV10 structures. Energies, gaps and charges are taken on four k-points that include Γ, after a search for lower electronic states, which also tries spin in the main method, and in the others if the gap is narrow. A gap is between the last filled and the first empty level there, a defect's included. The smooth cutoff is centred at 570 eV, or 510 eV in HSE06. The cell's size and c/a are free, and it keeps its hexagonal or cubic shape. The cations are in one fixed quasi-random arrangement. Coordinations are Hoppe's effective ones, with their weighted bond lengths. PET-MAD tried each compensating vacancy or guest anion on each site in turn, separately in each stress-free phase. The layered structure is the wurtzite's own cell, relaxed with each column's mean buckling held at zero, so it needn't be a minimum. Rock salt and zinc blende have a quasi-random arrangement of their own. Two cells' levels are lined up by the mean electrostatic potential at their N atoms. There is no vibrational, surface or interface energy.", "known_errors": ["The checks against measurements give mean differences, for r²SCAN+rVV10 unless another method is named. Our marks were set beforehand. A value's is in brackets, and changes between compositions or stresses have to be within 50% of their size, with 80% going the right way.", "The lattice constant a, against AlScN and GaScN films: 0.8% off on 13 values (mark 1%); the changes are 31% off; 9 of 9 go the right way. This met our marks.", "The ratio c/a, against AlScN, AlBN, GaScN and ZnMgO films: 0.9% off on 20 values (mark 1.5%); the changes are 33% off; 12 of 12 go the right way. This met our marks.", "The HSE06 gap, against AlScN, AlBN, AlYN and ZnMgO films: 12% off on 13 values (mark 10%); the changes are 39% off; 7 of 8 go the right way. This missed our marks.", "The dopant's share past which rock salt is lower than wurtzite, against where it first appears in films: 33% off on 4 values (mark 25%). This missed our marks. It's 49% against 35 to 40% in AlScN, 37% against 58% in ZnMgO, and 19% against 30% in AlCrN.", "Other dopants weren't checked, nor the effects of vacancies or strain.", "VASP's r²SCAN+rVV10 differs by 1% on 7 energies (of 339 meV per formula unit on average).", "In undoped crystals, on 33 energies (of 350 meV per formula unit on average), the differences from the RPA are 3% for r²SCAN+rVV10, 5% for r²SCAN, 9% for PBEsol, 6% for LDA and 4% for HSE06.", "A doped cell's stress-free phases are searched twice, the second time harder. So a lower form may remain.", "Another quasi-random arrangement of the dopants changed 36 energies between phases by 5% on average, and 27 meV per formula unit at most."], "energy_over_the_wurtzite_phase_meV_per_formula_unit": {"layered hexagonal (held flat)": {"r²SCAN+rVV10": 65.0, "r²SCAN": 74.6, "PBEsol": 35.5, "LDA": 26.0, "HSE06": 65.8, "methods_agree_on_the_sign": "yes"}, "rock salt": {"r²SCAN+rVV10": 73.1, "r²SCAN": 117.2, "PBEsol": 10.2, "LDA": -14.9, "HSE06": 88.2, "methods_agree_on_the_sign": "no"}, "zinc blende": {"r²SCAN+rVV10": 118.6, "r²SCAN": 116.4, "PBEsol": 113.2, "LDA": 118.8, "HSE06": 121.7, "methods_agree_on_the_sign": "yes"}}, "lowest_of_these": {"r²SCAN+rVV10": "wurtzite", "r²SCAN": "wurtzite", "PBEsol": "wurtzite", "LDA": "rock salt", "HSE06": "wurtzite"}, "changes": {"from": "AlN with Sc on 33.3% of the cation sites, stress-free", "the layered hexagonal (held flat) phase's energy over the wurtzite phase's, in meV per formula unit": {"r²SCAN+rVV10": -10.6, "r²SCAN": -11.7, "PBEsol": -5.2, "LDA": -5.0, "HSE06": -8.3, "methods_agree_on_the_sign": "yes"}, "the rock salt phase's energy over the wurtzite phase's, in meV per formula unit": {"r²SCAN+rVV10": -28.8, "r²SCAN": -30.2, "PBEsol": -16.2, "LDA": -18.2, "HSE06": -20.8, "methods_agree_on_the_sign": "yes"}, "the zinc blende phase's energy over the wurtzite phase's, in meV per formula unit": {"r²SCAN+rVV10": 15.0, "r²SCAN": 14.3, "PBEsol": 14.3, "LDA": 15.6, "HSE06": 14.8, "methods_agree_on_the_sign": "yes"}, "the wurtzite phase's gap, in eV": {"r²SCAN+rVV10": -0.26, "r²SCAN": -0.25, "PBEsol": -0.25, "LDA": -0.3, "HSE06": -0.24, "methods_agree_on_the_sign": "yes"}, "the wurtzite phase's last filled and first empty levels, in eV": {"HSE06": [0.11, -0.13]}}, "phases": {"wurtzite": {"search": "PET-MAD relaxed 251 starts, of which 251 kept this phase, and r²SCAN+rVV10 refined 18.", "r²SCAN+rVV10": {"a_A": 3.292, "c_A": 4.944, "c_over_a": 1.502, "mean_u": 0.4028, "least_and_most_buckling_of_a_column_A": [0.29, 0.6], "volume_per_cation_site_A3": 23.2, "by_element": {"Al": {"coordination": 4.0, "bond_A": 1.905, "bader_charge_e": 2.49}, "Sc": {"coordination": 4.0, "bond_A": 2.074, "bader_charge_e": 1.9}, "Mg": {"coordination": 3.9, "bond_A": 2.048, "bader_charge_e": 1.71}, "N": {"coordination": 3.8, "bond_A": 1.951, "bader_charge_e": -2.29}, "O": {"coordination": 3.8, "bond_A": 2.012, "bader_charge_e": -1.56}}}, "r²SCAN": {"a_A": 3.293, "c_A": 4.968}, "PBEsol": {"a_A": 3.301, "c_A": 4.915}, "LDA": {"a_A": 3.279, "c_A": 4.85}, "gap_eV": {"r²SCAN+rVV10": 3.44, "r²SCAN": 3.5, "PBEsol": 2.94, "LDA": 2.84, "HSE06": 4.34}, "lowest_sites_found": [{"what": "O", "bonded_sites": ["Mg", "Sc", "Sc", "Sc"], "nearest_dopant_A": 2.0}, {"what": "O", "bonded_sites": ["Mg", "Sc", "Sc", "Sc"], "nearest_dopant_A": 2.0}, {"what": "O", "bonded_sites": ["Al", "Mg", "Mg", "Sc"], "nearest_dopant_A": 1.9}, {"what": "O", "bonded_sites": ["Al", "Mg", "Sc", "Sc"], "nearest_dopant_A": 2.0}]}, "layered hexagonal (held flat)": {"r²SCAN+rVV10": {"a_A": 3.441, "c_A": 4.307, "c_over_a": 1.251, "mean_u": 0.5, "least_and_most_buckling_of_a_column_A": [0.0, 0.0], "volume_per_cation_site_A3": 22.09, "by_element": {"Al": {"coordination": 4.5, "bond_A": 1.973, "bader_charge_e": 2.51}, "Sc": {"coordination": 4.8, "bond_A": 2.102, "bader_charge_e": 1.89}, "Mg": {"coordination": 4.8, "bond_A": 2.097, "bader_charge_e": 1.71}, "N": {"coordination": 4.6, "bond_A": 2.016, "bader_charge_e": -2.29}, "O": {"coordination": 4.4, "bond_A": 2.075, "bader_charge_e": -1.6}}}, "r²SCAN": {"a_A": 3.446, "c_A": 4.315}, "PBEsol": {"a_A": 3.447, "c_A": 4.296}, "LDA": {"a_A": 3.42, "c_A": 4.253}, "gap_eV": {"r²SCAN+rVV10": 2.07, "r²SCAN": 2.09, "PBEsol": 1.68, "LDA": 1.63, "HSE06": 2.92}, "last_filled_and_first_empty_levels'_shifts_from_the_wurtzite_phase_eV": {"HSE06": [1.05, -0.37]}}, "rock salt": {"search": "PET-MAD relaxed 251 starts, of which 251 kept this phase, and r²SCAN+rVV10 refined 18.", "r²SCAN+rVV10": {"a_A": 4.229, "volume_per_cation_site_A3": 18.91, "by_element": {"Al": {"coordination": 5.8, "bond_A": 2.069, "bader_charge_e": 2.52}, "Sc": {"coordination": 5.9, "bond_A": 2.159, "bader_charge_e": 1.9}, "Mg": {"coordination": 5.9, "bond_A": 2.141, "bader_charge_e": 1.72}, "O": {"coordination": 5.7, "bond_A": 2.144, "bader_charge_e": -1.64}, "N": {"coordination": 5.8, "bond_A": 2.098, "bader_charge_e": -2.3}}}, "r²SCAN": {"a_A": 4.236}, "PBEsol": {"a_A": 4.228}, "LDA": {"a_A": 4.192}, "gap_eV": {"r²SCAN+rVV10": 1.89, "r²SCAN": 1.91, "PBEsol": 1.41, "LDA": 1.33, "HSE06": 2.7}, "last_filled_and_first_empty_levels'_shifts_from_the_wurtzite_phase_eV": {"HSE06": [0.86, -0.78]}, "lowest_sites_found": [{"what": "O", "bonded_sites": ["Al", "Al", "Al", "Mg", "Sc", "Sc"], "nearest_dopant_A": 2.1}, {"what": "O", "bonded_sites": ["Al", "Al", "Mg", "Mg", "Sc", "Sc"], "nearest_dopant_A": 2.1}, {"what": "O", "bonded_sites": ["Al", "Al", "Mg", "Mg", "Sc", "Sc"], "nearest_dopant_A": 2.1}, {"what": "O", "bonded_sites": ["Mg", "Mg", "Sc", "Sc", "Sc", "Sc"], "nearest_dopant_A": 2.1}]}, "zinc blende": {"search": "PET-MAD relaxed 251 starts, of which 251 kept this phase, and r²SCAN+rVV10 refined 18.", "r²SCAN+rVV10": {"a_A": 4.55, "volume_per_cation_site_A3": 23.54, "by_element": {"Al": {"coordination": 4.0, "bond_A": 1.909, "bader_charge_e": 2.48}, "Sc": {"coordination": 4.0, "bond_A": 2.066, "bader_charge_e": 1.87}, "Mg": {"coordination": 4.0, "bond_A": 2.039, "bader_charge_e": 1.7}, "N": {"coordination": 3.8, "bond_A": 1.955, "bader_charge_e": -2.27}, "O": {"coordination": 3.8, "bond_A": 1.99, "bader_charge_e": -1.63}}}, "r²SCAN": {"a_A": 4.556}, "PBEsol": {"a_A": 4.552}, "LDA": {"a_A": 4.513}, "gap_eV": {"r²SCAN+rVV10": 3.01, "r²SCAN": 3.04, "PBEsol": 2.58, "LDA": 2.57, "HSE06": 3.79}, "last_filled_and_first_empty_levels'_shifts_from_the_wurtzite_phase_eV": {"HSE06": [-0.09, -0.63]}, "lowest_sites_found": [{"what": "O", "bonded_sites": ["Al", "Mg", "Sc", "Sc"], "nearest_dopant_A": 2.0}, {"what": "O", "bonded_sites": ["Al", "Al", "Mg", "Mg"], "nearest_dopant_A": 2.0}, {"what": "O", "bonded_sites": ["Mg", "Mg", "Sc", "Sc"], "nearest_dopant_A": 2.0}, {"what": "O", "bonded_sites": ["Al", "Mg", "Sc", "Sc"], "nearest_dopant_A": 2.0}]}}, "r²SCAN+rVV10_structure_of_the_wurtzite_phase": {"cell_A": [[9.875, 0.0, 0.0], [0.0, 11.402, 0.0], [0.0, 0.0, 9.889]], "fractional_positions": {"Al": "0.9993 0.0109 0.0024; 0.1660 0.2431 0.0049; 0.9975 0.1592 0.2538; 0.9934 0.0053 0.5050; 0.1522 0.2513 0.5014; 0.9962 0.1642 0.7524; 0.1585 0.9246 0.2559; 0.9922 0.4987 0.5226; 0.9956 0.6713 0.7502; 0.1597 0.9217 0.7515; 0.3342 0.1693 0.2640; 0.5104 0.4075 0.2637; 0.5111 0.2463 0.5017; 0.3411 0.4958 0.0163; 0.5024 0.7506 0.9999; 0.5096 0.9212 0.2595; 0.5137 0.7525 0.5065; 0.5020 0.9136 0.7478; 0.8350 0.2413 0.0019; 0.6691 0.1615 0.2576; 0.6724 0.9979 0.5068; 0.8329 0.2427 0.5089; 0.6745 0.1615 0.7493; 0.8348 0.9263 0.2599; 0.6736 0.5049 0.5104; 0.8301 0.7503 0.5133; 0.6696 0.6725 0.7578; 0.8377 0.9239 0.7483", "Sc": "0.1590 0.4092 0.2296; 0.9966 0.4943 0.9663; 0.1659 0.7569 0.9957; 0.1557 0.7537 0.4954; 0.3308 0.0004 0.0056; 0.4986 0.2532 0.9986; 0.3348 0.9981 0.4843; 0.3292 0.1623 0.7334; 0.5038 0.4164 0.7363; 0.3397 0.6761 0.2434; 0.3304 0.4941 0.4750; 0.3371 0.6686 0.7441; 0.6665 0.0012 0.9924; 0.8309 0.4093 0.2592; 0.8339 0.7626 0.9867; 0.6693 0.6681 0.2439", "Mg": "0.1674 0.4093 0.7539; 0.9954 0.6709 0.2532; 0.8287 0.4074 0.7364; 0.6616 0.4980 0.9929", "N": "0.9957 0.0007 0.1958; 0.1650 0.2290 0.1985; 0.9932 0.1649 0.4438; 0.1408 0.4128 0.4451; 0.9992 0.0023 0.6948; 0.1490 0.2430 0.6893; 0.0007 0.1720 0.9472; 0.1794 0.4095 0.9805; 0.1639 0.7653 0.2090; 0.9799 0.6571 0.4616; 0.1469 0.9278 0.4441; 0.0007 0.5094 0.7181; 0.1559 0.7580 0.7122; 0.9980 0.6684 0.9437; 0.1525 0.9311 0.9431; 0.3372 0.0025 0.2274; 0.5027 0.2449 0.2145; 0.3320 0.1845 0.4580; 0.5190 0.4100 0.4594; 0.3323 0.9820 0.6974; 0.5171 0.2392 0.6929; 0.3229 0.1696 0.9446; 0.4863 0.4215 0.9415; 0.3474 0.4899 0.2195; 0.5073 0.7688 0.1906; 0.3470 0.6764 0.4602; 0.5205 0.9109 0.4490; 0.5152 0.7551 0.6967; 0.3438 0.6577 0.9655; 0.4954 0.9056 0.9381; 0.6703 0.0010 0.2058; 0.8339 0.2348 0.1943; 0.6710 0.1606 0.4491; 0.8319 0.4116 0.4721; 0.6677 0.9974 0.7015; 0.8344 0.2314 0.6953; 0.6766 0.1730 0.9401; 0.6601 0.4915 0.2044; 0.6716 0.6679 0.4542; 0.8347 0.9154 0.4523; 0.6684 0.5175 0.7000; 0.8328 0.7579 0.7091; 0.6609 0.6736 0.9510; 0.8472 0.9344 0.9373", "O": "0.9866 0.5056 0.1827; 0.3263 0.4975 0.6845; 0.8264 0.3955 0.9519; 0.8361 0.7724 0.1985"}}, "run_times": ["one phase's search with PET-MAD, and its r²SCAN+rVV10 relaxations in our DFT code, 6 runs (96 atoms): 642 to 3,829 s each on 8 vCPUs (AMD EPYC, Intel Xeon).", "one route's r²SCAN+rVV10 relaxations and elastic bands in our DFT code, with starts and steps from PET-MAD (96 atoms): 983 s on 8 vCPUs (Intel Xeon).", "r²SCAN+rVV10 single points in our DFT code, with a search for lower electronic states and Bader charges (96 atoms): 1,194 s on 8 vCPUs (AMD EPYC).", "the phases, bands and saddle relaxed again in r²SCAN, in our DFT code, with steps from PET-MAD (96 atoms): 995 s on 8 vCPUs (AMD EPYC).", "r²SCAN single points in our DFT code, with a search for lower electronic states (96 atoms): 552 s on 8 vCPUs (Intel Xeon).", "the phases, bands and saddle relaxed again in PBEsol, in our DFT code, with steps from PET-MAD (96 atoms): 696 s on 8 vCPUs (AMD EPYC).", "PBEsol single points in our DFT code, with a search for lower electronic states (96 atoms): 122 s on 8 vCPUs (Intel Xeon).", "the phases, bands and saddle relaxed again in LDA, in our DFT code, with steps from PET-MAD (96 atoms): 1,054 s on 8 vCPUs (AMD EPYC).", "LDA single points in our DFT code, with a search for lower electronic states (96 atoms): 91 s on 8 vCPUs (AMD EPYC).", "HSE06 single points in our DFT code, with a search for lower electronic states (96 atoms): 38 s on one H100."]}